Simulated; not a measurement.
{"formula": "Ag2BeSiS4", "space_group": "I-4", "property": "self-trapping of a carrier as a small polaron", "of": {"carrier": "electron"}, "method": {"name": "r²SCAN supercell at one k-point, searched from several distortions in PBEsol, with the carrier's self-interaction avoided by taking its energy from an orbital of the distorted, neutral cell and its forces from a run with a twentieth of it, and corrected for the cell's size", "program": "VASP 6.6.1, with our DFT code for the permittivities, and pydefect 0.10.1 for the correction", "known_error": "In 34 cases in oxides and halides, of which only three were free holes, it agreed with measurement on whether a carrier traps itself."}, "notes": ["A starting distortion around a single atom was calculated for Si and Ag, and for no other element.", "Only a few of the crystal's bonds and sites were distorted, so a trap elsewhere isn't ruled out.", "The remaining notes are on the crystal's structure and ground state.", "r²SCAN puts Cu's and Ag's filled d levels too high, so such a compound's gap is typically 0.6 to 1.1 eV too narrow, and can close."], "structure": {"cell": {"a": 5.63, "c": 9.646}, "sites": [["Ag", "2a", 0, 0, 0], ["Ag", "2c", 0, 0.5, 0.25], ["Be", "2b", 0, 0, 0.5], ["Si", "2d", 0, 0.5, 0.75], ["S", "8g", 0.1858, 0.25, 0.6232]], "relaxed_in": "r²SCAN", "starting_structure": "a calculated one from the Alexandria database"}, "values": {"trapping_energy_eV": 0.0}, "ground_state": {"method": "r²SCAN", "program": "our DFT code", "energy_above_hull_meV_per_atom": 0, "magnetic_order": "none"}, "notes_on_the_results": {"notes": ["The supercell has 48 atoms, and its images lie 10.1 Å apart. In that cell, at one mean-value k-point, away from Γ, VASP relaxed three starting distortions with PBEsol, and then with r²SCAN the lowest that stayed localised and the likeliest that didn't. In r²SCAN, at that k-point, the undistorted cell's lowest empty orbital is 40% on Ag, 37% on S and 21% on Si, counting only what lies within spheres about the atoms, which would miss much of it if it is s-like.", "No self-trapped electron was found. Held on and around one Si (one with 4 S neighbours), it costs 0.28 eV more than a free electron at the conduction-band bottom, and is on the verge of spreading out. So the trapping energy is given as 0. A large polaron, wider than the cell, isn't ruled out."]}, "run_times": {"this_property": ["Our DFT code, r²SCAN single point (8 atoms, 4×4×4 k-mesh): 11 s on 4 vCPUs (AMD EPYC 7R43).", "Our DFT code, r²SCAN DFPT Γ-point phonons, permittivity and Born charges with their ground state (8 atoms, 5×5×5 k-mesh, further k-points of its own for the field's response): 87 s on 4 vCPUs (Intel Xeon Platinum 8488C).", "pydefect, finite-size charge corrections, 3 runs: 2 to 5 s each on 4 vCPUs (AMD EPYC), summing to 11 s."]}}